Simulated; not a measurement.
{"formula": "Rb2CaCe2S6", "space_group": "C2/m", "property": "effective masses", "method": {"name": "r²SCAN+rVV10 without spin–orbit coupling or phonons, as the bare bands' conductivity masses, averaged over each edge's carriers at 300 K", "program": "The DFT code and BoltzTraP2 26.3.1"}, "notes": ["A carrier's mass is the harmonic mean over directions.", "The distance to the next band is the least at one k-point, among the states within 0.1 eV of the edge.", "A density-of-states mass gives the effective density of states at 300 K, and can lie under the conductivity mass where a band isn't parabolic.", "Values are capped at 50 mₑ. A heavier mass is only rough, and the interpolation's noise can make it far too light.", "Coordinates of k are in the reciprocal axes of the conventional cell.", "The remaining notes are on the crystal's structure and ground state.", "r²SCAN leaves the 4f electron of trivalent Ce at the Fermi level, which can make an insulator a metal. A partly filled 4f shell has several states in r²SCAN, and a calculation can end in one that is up to 0.1 eV per atom above the lowest.", "The gap in r²SCAN+rVV10 is typically 20 to 30% too narrow, by our tests."], "caution": "Some of these results are doubtful; see the notes after them.", "values": {"electron_mass_mₑ": "over 50", "electron_masses_by_direction_mₑ": {"along a": "over 50", "along b": "over 50", "normal to the ab plane": "over 50"}, "electron_density_of_states_mass_mₑ": 27, "effective_density_of_conduction_states_at_300_K_per_cm3": 3.5e+21, "conduction_bottom_at": "zone-boundary point k = (0, 0, 0.5)", "distance_to_the_next_conduction_band_eV": 0.0, "hole_mass_mₑ": 2.4, "hole_masses_by_direction_mₑ": {"along b": 1.7, "at 2° from a": 2.1, "at 2° from the normal to the ab plane": 6.2}, "hole_density_of_states_mass_mₑ": 4.1, "effective_density_of_valence_states_at_300_K_per_cm3": 2.1e+20, "valence_top_at": "zone-boundary point k = (0.5, 0.5, 0)", "distance_to_the_next_valence_band_eV": 0.05}, "structure": {"cell": {"a": 7.063, "b": 12.294, "c": 8.006, "beta": 106.36}, "sites": [["Rb", "4g", 0, 0.1619, 0], ["Ca", "2c", 0, 0, 0.5], ["Ce", "4h", 0, 0.3343, 0.5], ["S", "4i", 0.2838, 0, 0.3108], ["S", "8j", 0.2323, 0.1747, 0.6887]], "relaxed_in": "r²SCAN+rVV10", "starting_structure": "a calculated one from the Alexandria database"}, "ground_state": {"method": "r²SCAN+rVV10", "program": "dft", "energy_above_hull_meV_per_atom": 46, "magnetic_order": "none"}, "notes_on_the_results": {"notes": ["Electrons, whose edge lies at the zone-boundary point k = (0, 0, 0.5): 71 mₑ along a, 72 along b and 3000 normal to the ab plane, with a harmonic mean of 110. Their density-of-states mass, with all bands and valleys, is 27.1 mₑ. At the edge's own wavevector, the next band lies 0.08 eV higher. Among the states within 0.1 eV of the edge, that vertical distance falls to zero.", "The conduction band may be cerium's 4f, which r²SCAN misplaces.", "The remaining notes are on the crystal's structure and ground state.", "Its Ce comes out tetravalent, with no moment, which is doubtful in a compound without N, O, F or Cl: in our tests Ce was trivalent in all 30 such compounds that had a gap and a measured structure, though most of their formulas ask for that. So the real crystal, if it exists, may have moments on Ce, and then a narrower gap or none, whatever the method's usual error."], "on_the_method": {"known_error": "We have no test on bands as narrow as its electrons', whose masses depend strongly on the functional, and whose real carriers often hop as small polarons."}}, "run_times": {"this_property": ["r²SCAN+rVV10 single point with band energies, 5 runs (11 atoms, 30 k-points): from 7 s (bands at 55 k-points) to 32 s (bands at 293 k-points) on 16 vCPUs, summing to 89 s.", "BoltzTraP2, band interpolation and Boltzmann transport (11 atoms, 18 bands, 571 irreducible k-points): 8 s on 4 vCPUs (AMD EPYC).", "Together these used 24 vCPU-minutes."]}}